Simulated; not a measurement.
{"formula": "TiS2", "space_group": "Fd-3m", "property": "pair of antisites", "of": {"defect": "S and Ti on each other's sites", "charge": 0}, "method": {"name": "r²SCAN supercell, relaxed in a fixed cell", "program": "dft", "known_error": "It wasn't checked against measurement; in seven tests a larger cell changed it by up to 0.34 eV, and may change it by more where the two atoms aren't neighbours or leave their sites."}, "notes": ["The remaining notes are on the crystal's structure and ground state.", "A real form can lie above another if it is made at high pressure or temperature. DFT can also misrank two forms, as r²SCAN puts rutile above anatase, and hcp Co above bcc."], "caution": "The crystal's structure or ground state is in some doubt; see the notes after the results.", "values": {"energy_to_exchange_two_nearby_atoms_eV": null}, "structure": {"origin_choice": 2, "cell": {"a": 9.813}, "sites": [["Ti", "16c", 0, 0, 0], ["S", "32e", 0.2473, 0.2473, 0.2473]], "relaxed_in": "r²SCAN", "starting_structure": "a calculated one from the Materials Project"}, "ground_state": {"method": "r²SCAN", "program": "dft", "energy_above_hull_meV_per_atom": 17, "magnetic_order": "none"}, "notes_on_the_results": {"notes": ["Its energy isn't settled. The electrons or holes that it frees crowd the bands of so small a supercell, which can make its energy far too high. In a supercell of 48 atoms that repeats every 9.8 Å, the calculation gave 4.63 eV for the exchange of S–Ti (2.43 Å). A lone swap's energy in this crystal may be very different, so nothing here counts as a value. A learned potential (PET-OMat) gave DFT its first guess.", "The remaining notes are on the crystal's structure and ground state.", "The crystal lies 17 meV per atom above another structure of this formula, one from the Materials Project in space group P-3m1.", "The ground state's bands, in r²SCAN, touch or overlap only slightly, and that functional can close a real gap."]}, "run_times": {"this_property": ["The learned potential PET-OMat, relaxations of a supercell with an antisite pair (48 atoms, 1 defect position): 35 s on 16 vCPUs (AMD EPYC).", "r²SCAN relaxation in a fixed cell, 4 runs (48 atoms, 3×3×3 k-mesh): from 43 s (5 steps) to 2.7 min (spin-polarised, 8 steps) on 16 vCPUs (AMD EPYC), summing to 5.7 min.", "r²SCAN single point, 5 runs (48 atoms): from 63 s (3×3×3 k-mesh, spin-polarised) to 2.8 min (256 k-points) on 16 vCPUs (AMD EPYC), summing to 9.7 min.", "r²SCAN single point, 2 runs (12 atoms): 6 s (108 k-points) and 13 s (1,024 k-points) on 4 vCPUs (AMD EPYC).", "Together these used 4.3 vCPU-hours.", "Its runs, timed or not, include those on the perfect crystal."]}}